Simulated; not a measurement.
{"formula": "C18H15ClN2O2S", "space_group": "P-1", "property": "orbital make-up of the electronic states", "method": {"name": "r²SCAN+rVV10, with Löwdin's projections of the states", "program": "our DFT code", "known_error": "In our tests on 61 crystals, our DFT code and VASP agreed within 0.05 eV on a centre and 1 point on a share nine times in ten, but another choice of orbitals often changes a share by 10 to 60% of itself, and typically moves a centre by 0.1 eV, or by 0.3 for an early metal's d and 0.7 for a metal's p."}, "notes": ["Our DFT code projects the states on free atoms' orbitals, made orthogonal by Löwdin's method, and our own script averages over energy, so counts and shares are approximate.", "A shell's centre is the mean energy of the middle 80% of its filled states, over all its element's atoms, and its marks are the means around their 10% and 90% points. Its count includes its share of the bonds, so a formally empty shell has one too.", "Energies are from the valence-band top, and states are counted down to −12 eV. A shell may have gaps between its marks, so its centre is a mean and needn't be a level. Weight in a distant band can pull a mark far out, and the centre too.", "The shares of the highest filled and the lowest empty state are means over any states that are degenerate with them. Those within 0.3 eV can differ, since a flatter band nearby can outweigh that state.", "The rest of the states lies in shells that aren't named, such as most elements' outer s, or in no orbital, as between the atoms.", "The remaining notes are on the crystal's structure and ground state.", "In a crystal of molecules, the gap in r²SCAN+rVV10 was typically 35 to 45% narrower than by G₀W₀ in our tests."], "caution": "Some of these results are doubtful; see the notes after them.", "values": {"filled_shells": {"C 2p": {"electrons_per_atom": 2.8, "centre_eV": -4.87, "lower_mark_eV": -9.4, "upper_mark_eV": -1.1}, "H 1s": {"electrons_per_atom": 0.7, "centre_eV": -5.6, "lower_mark_eV": -9.8, "upper_mark_eV": -3.1}, "O 2p": {"electrons_per_atom": 4.8, "centre_eV": -3.35, "lower_mark_eV": -6.9, "upper_mark_eV": -1.7}, "N 2p": {"electrons_per_atom": 3.6, "centre_eV": -3.3, "lower_mark_eV": -9.1, "upper_mark_eV": -0.5}, "S 3p": {"electrons_per_atom": 1.7, "centre_eV": -6.92, "lower_mark_eV": -10.1, "upper_mark_eV": -4.6}, "Cl 3p": {"electrons_per_atom": 5.1, "centre_eV": -3.34, "lower_mark_eV": -6.5, "upper_mark_eV": -1.4}}, "shares_within_0.3_eV_of_the_valence_band_top_percent": {"C 2p": 74, "N 2p": 14, "Cl 3p": 6, "H 1s": 2, "O 2p": 1, "the rest": 4}, "shares_within_0.3_eV_of_the_conduction_band_bottom_percent": {"C 2p": 82, "N 2p": 8, "H 1s": 2, "Cl 3p": 1, "S 3p": 1, "O 2p": 1, "the rest": 6}, "shares_of_the_highest_filled_state_percent": {"C 2p": 79, "N 2p": 10, "Cl 3p": 6, "H 1s": 2, "the rest": 3}, "shares_of_the_lowest_empty_state_percent": {"C 2p": 83, "N 2p": 6, "H 1s": 2, "Cl 3p": 2, "S 3p": 1, "O 2p": 1, "the rest": 5}}, "structure": {"cell": {"a": 7.88, "b": 10.061, "c": 10.409, "alpha": 86, "beta": 83.6, "gamma": 81.45}, "sites": [["C", "2i", 0.0052, 0.2368, 0.3985], ["C", "2i", 0.0201, 0.2034, 0.2697], ["C", "2i", 0.0287, 0.5968, 0.3593], ["C", "2i", 0.0617, 0.5407, 0.24], ["C", "2i", 0.1009, 0.1057, 0.5947], ["C", "2i", 0.1152, 0.7512, 0.8035], ["C", "2i", 0.143, 0.1808, 0.4804], ["C", "2i", 0.1436, 0.6771, 0.5537], ["C", "2i", 0.166, 0.6208, 0.4244], ["C", "2i", 0.224, 0.0641, 0.6794], ["C", "2i", 0.2314, 0.5061, 0.1872], ["C", "2i", 0.2629, 0.6747, 0.7474], ["C", "2i", 0.2742, 0.4361, 0.0633], ["C", "2i", 0.312, 0.207, 0.448], ["C", "2i", 0.3321, 0.5828, 0.3632], ["C", "2i", 0.3897, 0.097, 0.6488], ["C", "2i", 0.4361, 0.1657, 0.5329], ["C", "2i", 0.4644, 0.1778, 0.8817], ["H", "2i", 0.0299, 0.9156, 0.3814], ["H", "2i", 0.0439, 0.4797, 0.8104], ["H", "2i", 0.1032, 0.3821, 0.5979], ["H", "2i", 0.134, 0.1394, 0.2298], ["H", "2i", 0.1582, 0.4224, 0.0205], ["H", "2i", 0.1919, 0.008, 0.7694], ["H", "2i", 0.3458, 0.2633, 0.3586], ["H", "2i", 0.3476, 0.3368, 0.0821], ["H", "2i", 0.3549, 0.4913, 0.993], ["H", "2i", 0.3739, 0.6404, 0.8004], ["H", "2i", 0.3326, 0.166, 0.9195], ["H", "2i", 0.4438, 0.5963, 0.4105], ["H", "2i", 0.4515, 0.8439, 0.0408], ["H", "2i", 0.433, 0.813, 0.4902], ["H", "2i", 0.4727, 0.278, 0.8363], ["O", "2i", 0.2931, 0.9178, 0.2929], ["O", "2i", 0.4801, 0.075, 0.1752], ["N", "2i", 0.2737, 0.637, 0.6268], ["N", "2i", 0.3648, 0.5279, 0.2487], ["S", "2i", 0.4617, 0.9426, 0.2347], ["Cl", "2i", 0.1029, 0.7913, 0.9643]], "relaxed_in": "r²SCAN+rVV10", "starting_structure": "a measured one from the Crystallography Open Database"}, "ground_state": {"method": "r²SCAN+rVV10", "program": "our DFT code", "energy_above_hull_meV_per_atom": 258, "magnetic_order": "none"}, "notes_on_the_results": {"notes": ["What a shell has below the lowest energy that is counted, as in the 2s bands of N, O and F, is left out, so its count can be short. That limit may run through a band here, so the marks and centres of S 3p may depend on it.", "The remaining notes are on the crystal's structure and ground state.", "Its volume ends 6% smaller than in the measured structure from which it began. The calculation leaves out thermal and zero-point expansion."]}, "run_times": {"this_property": ["Our DFT code, r²SCAN+rVV10 single point with density of states (78 atoms, 36 k-points, 252-point k-mesh for the density of states): 10 min on 16 vCPUs (Intel Xeon)."]}}